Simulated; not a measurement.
{"formula": "NaYbAs2O7", "space_group": "C2", "property": "refractive index and optical absorption", "method": {"name": "r²SCAN by independent particles, moved to HSE06's gap, without excitons, local fields, phonons or spin–orbit coupling", "program": "dft", "known_error": "We have no test on compounds of ytterbium, and in our tests on 54 other crystals with direct gaps over 1.2 eV, it missed the refractive index measured below the gap by 3% on average."}, "notes": ["Spin–orbit coupling, which is left out, splits a partly filled f shell, and may change the gap and this spectrum markedly.", "The onsets share the error of HSE06's gap. We have no test on such magnets, and in our tests on 44 magnetic insulators of 3d metals HSE06 missed the measured gap by 0.7 eV on average.", "Coordinates of k are in the reciprocal axes of the conventional cell.", "The remaining notes are on the crystal's structure and ground state.", "r²SCAN binds trivalent Yb too weakly, by about 0.6 eV for each Yb atom beyond its usual error, and divalent YbCl₂ by 0.4, in our tests against measurement. It also puts Yb's filled 4f levels too high, which narrows the gap of a compound of divalent Yb or closes it.", "Beside the open 4f shell of trivalent Ce, Eu or Yb, the gap in r²SCAN usually opens at the 4f levels, and was 4 to 8 times too narrow in our tests on five oxides.", "With spin–orbit coupling a gap in r²SCAN is usually too narrow, so it needn't be nearer the real one than the gap without.", "r²SCAN can choose the wrong magnetic order, or give one to a crystal that really has none."], "caution": "Some of these results are doubtful; see the notes after them.", "structure": {"cell": {"a": 7.065, "b": 9.067, "c": 4.939, "beta": 102.31}, "sites": [["Na", "2a", 0, 0, 0], ["Yb", "2a", 0, 0.6154, 0], ["As", "4c", 0.2132, 0.2869, 0.4152], ["O", "2b", 0, 0.2192, 0.5], ["O", "4c", 0.1263, 0.7992, 0.2847], ["O", "4c", 0.1759, 0.4484, 0.2529], ["O", "4c", 0.244, 0.6507, 0.7919]], "relaxed_in": "r²SCAN", "starting_structure": "a calculated one from the Alexandria database"}, "values": {"refractive_index_at_long_wavelengths": 1.61, "electronic_permittivity": 2.58, "refractive_index_at_589_nm": 1.62, "refractive_index_at_589_nm_by_polarisation": {"at 20° from a": 1.6, "at 32° from c": 1.62, "along b": 1.63}, "birefringence_at_long_wavelengths": 0.022, "birefringence_at_589_nm": 0.022, "abbe_number": 81, "onset_of_direct_absorption_at_1_per_μm_eV": 5.21, "onset_above_band_gap_eV": 0.0, "onset_of_direct_absorption_at_10_per_μm_eV": 9.38, "direct_absorption_at_589_nm_per_μm": 0, "efficiency_of_an_ideal_solar_cell_0.5_μm_thick_by_direct_absorption_percent": 0.0}, "ground_state": {"method": "r²SCAN", "program": "dft", "energy_above_hull_meV_per_atom": 4, "magnetic_order": "ferromagnetic", "kind_of_order_is_decided_in_this_method": false}, "notes_on_the_results": {"notes": ["The shift to HSE06's gap, of 4.18 eV, is probably set by d or f levels. It would then be false for the other transitions, and this spectrum far from the real one.", "Every transition is moved up by 4.18 eV, which makes the least direct gap 5.21 eV, as in HSE06. That is also its band gap.", "The transition across r²SCAN's least direct gap, at the zone-boundary point k = (0, 0, 0.5), is forbidden or nearly so: its Kane energy 2|p|²/m is under 0.01 eV. No transition at that point up to 3.0 eV higher has a mean Kane energy of 1 eV.", "The polarisations' onsets lie close together: their spread, from where one reaches 1 per μm to where all do, is 0.06 eV.", "Up to 12 eV, the mean ε₂, smoothed by 0.1 eV, has a peak of 0.30 at 6.2 eV.", "The shift exceeds the gap that it corrects, so the strength of the absorption near the edge is uncertain. Where that absorption is strong, the index is uncertain too, even at long wavelengths. In a magnet one shift for all transitions is crude, and those within an ion's own shell, which colour many such crystals, are missing. r²SCAN misplaces the f levels of Yb, so the transitions from or to them are unreliable.", "The remaining notes are on the crystal's structure and ground state.", "The magnetic order is undecided, since the lowest states are too close to rank with confidence.", "The gap depends on the order: in r²SCAN and on the same k-points, another state, with opposed spins and no net moment, has a gap that is 0.06 eV wider."]}, "run_times": {"this_property": ["HSE06 single point with band energies (11 atoms, 54 k-points, bands at 5 k-points, spin-polarised): 4.5 min on 16 vCPUs (Intel Xeon).", "r²SCAN single point with independent-particle optics, 2 runs (11 atoms, 288 k-points, spin-polarised): 1.9 min (1 k-point for the optics, 20 empty bands) and 5.4 min (39 empty bands, k·p interpolation between the k-points) on 16 vCPUs (Intel Xeon).", "Together these used 3.2 vCPU-hours."]}}